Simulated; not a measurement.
{"formula": "Ba2Cu2CoO2S2", "space_group": "I4/mmm", "property": "surface energy and band edges", "of": {"face": "(1 0 5)", "termination": "half a plane of O, with Cu at 0.70 Å beneath it as cut"}, "method": {"name": "r²SCAN on a slab, with HSE06 for the band edges that are marked so", "program": "dft", "known_error": "Magnets with a gap are untested, and on ten faces of other crystals ionisation energies were on average 0.8 eV too low in r²SCAN and 0.4 eV off in HSE06, and up to 1.7 and 1.1 too low."}, "notes": ["The slab was started in the crystal's magnetic order, and no other was tried at the face.", "The band edges are the crystal's own, and leave out the face's states in the gap.", "The moments are sizes, for each element's outermost atoms, however deep those lie. Each is within a sphere whose radius is about 0.4 of its atom's shortest bond, so a change in that bond at the face changes the value by that alone.", "The cut leaves half of one plane on each side, and a face that ends in a whole plane can have very different values.", "The slab's atoms weren't shaken in DFT, so any distortion that orders the orbitals at the face may have been missed. In our tests with a U on six faces whose ions have a choice of orbitals, shaking lowered two surface energies, by 12 and 23%.", "The slab is bare and stoichiometric. A learned potential (PET-OMat) chose its cut and starting positions, from which r²SCAN relaxed it, with its middle held. A reconstruction may have been missed.", "The remaining notes are on the crystal's structure and ground state.", "r²SCAN can choose the wrong magnetic order, or give one to a crystal that really has none.", "r²SCAN puts the magnetic metals Cr, Fe and Co too low in energy beside many of their compounds, so this crystal's energy above the hull may be too high."], "caution": "The crystal's structure or ground state is in some doubt; see the notes after the results.", "values": {"surface_energy_J_per_m2": 0.59, "ionisation_energy_eV": 3.58, "electron_affinity_eV": 2.65, "ionisation_energy_hse06_eV": 4.13, "electron_affinity_hse06_eV": 1.77, "gap_at_face_eV": 0.53, "filled_surface_states_above_valence_top_eV": 0.3, "empty_surface_states_below_conduction_bottom_eV": 0.1, "tensile_surface_stress_averaged_over_directions_N_per_m": 0.3, "outer_atoms_move_out_from_slab_middle_A": {"O": -0.4}, "moment_within_spheres_of_topmost_atoms_μB": {"Co": 2.17}, "their_moment_within_spheres_in_the_crystal_μB": {"Co": 2.38}}, "structure": {"cell": {"a": 4.006, "c": 19.366}, "sites": [["Ba", "4e", 0, 0, 0.4036], ["Cu", "4d", 0, 0.5, 0.25], ["Co", "2a", 0, 0, 0], ["O", "4c", 0, 0.5, 0], ["S", "4e", 0, 0, 0.1812]], "relaxed_in": "r²SCAN", "starting_structure": "a calculated one from the Materials Project", "slab": {"atoms": 108, "thickness_A": 16.7, "surface_cell": {"a": 8.01, "b": 14.1, "gamma": 98.9}}}, "ground_state": {"method": "r²SCAN", "program": "dft", "energy_above_hull_meV_per_atom": 90, "magnetic_order": "antiferromagnetic"}, "notes_on_the_results": {"notes": ["The cut breaks 7.2 Ba–O (2.74 Å), 7.2 Ba–S (3.25 to 3.30 Å), 3.6 Cu–S (2.41 Å) and 1.8 Co–O (2.00 Å) bonds per nm², besides 3.6 Cu–Cu (2.81 to 2.86 Å) contacts, for the two new faces together.", "The remaining notes are on the crystal's structure and ground state.", "In its magnetic order, a distortion strains the crystal by up to 0.9%, which is averaged out in the structure that is given.", "Without a U, the gap in r²SCAN of a compound with moments on an open d shell can be several times too narrow."]}, "run_times": {"this_property": ["The learned potential PET-OMat, first guess at the structure, which DFT may not use (18 atoms): 12 s on 4 vCPUs (AMD EPYC).", "The learned potential PET-OMat, screening and relaxations of candidate slabs, 4 runs: from 49 s (at most 96 atoms, 1 face) to 3.2 min (at most 96 atoms, 10 faces) on 16 vCPUs, summing to 8.2 min.", "r²SCAN relaxation in a fixed cell, 10 runs (spin-polarised, cell with vacuum): from 44 s (54 atoms, 16 k-points, 2 steps) to 17 min (90 atoms, 9 k-points, 6 steps) on 16 vCPUs, summing to 62 min.", "r²SCAN single point, 20 runs (spin-polarised): from 14 s (18 atoms, 100 k-points) to 14 min (90 atoms, 12 k-points, cell with vacuum) on 16 vCPUs, summing to 71 min.", "r²SCAN single point with band energies, 5 runs (spin-polarised, cell with vacuum): from 3.6 min (54 atoms, 25 k-points, bands at 28 k-points) to 22 min (90 atoms, 12 k-points, bands at 17 k-points) on 16 vCPUs, summing to 60 min.", "r²SCAN single point with band energies, 2 runs (18 atoms, bands at 1 k-point, spin-polarised): 12 s (24 k-points) and 19 s (75 k-points) on 4 vCPUs (AMD EPYC).", "HSE06 single point with band energies (18 atoms, 24 k-points, bands at 2 k-points, spin-polarised): 65 s on 16 vCPUs (AMD EPYC).", "HSE06 single point, 5 runs (spin-polarised, cell with vacuum): from 5.5 min (54 atoms, 4 k-points) to 8.6 min (72 atoms, 4 k-points) on 16 vCPUs, summing to 33 min.", "Together these used 63 vCPU-hours.", "These runs were for 5 cuts of its faces together."]}}